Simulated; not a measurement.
{"step": "Co(Me-amd)2* → Co(CH3NC(CH2)NCH3)(Me-amd)* + H*", "covered_by": "Cl*, 12 in the cell, or 8.1 a nm²", "abbreviations": {"Me-amd": "N,N'-dimethylacetamidinate, C4H9N2"}, "face": "CoSi₂(111)", "about": "Part of a network of reactions for the thermal atomic layer deposition of CoSi2 on itself. The slab was cut from the crystal at rev-vdW-DF2's lattice (a = 5.349 Å), and is 10.7 Å thick, with its lowest 50% of atoms held and Si outermost. In rev-vdW-DF2 it had the lowest surface energy of 18 endings of 9 low-index faces that aren't polar, each in its smallest cell, at chemical potentials midway between those of the film's equilibria with its two neighbouring solids. In rev-vdW-DF2's tests of this slab with Cl, CO and an adatom, a finer k-mesh than the energies' moved an energy of adsorption by up to 0.02 eV (1.6%), a wider cell (where the site was the same) by 0.01 eV (1.2%), and more held layers by 0.09 eV (7.5%), where the percentages are of those energies' mean size.", "method": "Plane-wave PAW DFT in our DFT code. rev-vdW-DF2 made the structures and vibrations, from starts that learned potentials proposed, and r²SCAN+rVV10, optB88-vdW and RPBE are single points on those structures. optB88-vdW is close kin to rev-vdW-DF2, so their agreement shows little. RPBE has no dispersion, so it binds large fragments too weakly, to the slab and to each other. A star marks what is adsorbed. Energies are electronic, with no zero-point energy unless they say so. PET-MAD ran with D3 dispersion. The slab is Co48Si96, with its lowest 72 atoms held, in a cell of 1.49 nm² by 30 Å, with a dipole correction. Its k-mesh is 2×2 shifted for structures and 3×3 shifted for energies, which are extrapolated from a Gaussian smearing of 0.2 eV. Each energy had a search for lower electronic states. rev-vdW-DF2's also tested for a magnet, and the other methods have spin only where it found one. In a bond or a structure the slab's atoms are marked (s) and the layer's (l), and z is from the slab's highest atom under the layer alone. Atoms count as bonded within 1.22 times the sum of their covalent radii plus 0.1 Å, and hollows of different stacking aren't told apart. Wavenumbers are with the slab held still, so by the reduced mass the stretch of a bond to one of its atoms is too low, by up to about half where that atom is much the lighter. The layer is held still too, so the stretch of a heavy atom's bond to one of its light atoms can be several times too low. The layer's copies are spectators, and whatever the equation names is added to them. Every structure has that same count, which stay whole on the slab but are arranged anew, and its energy is taken against the layer alone, as its own search arranged it, which needn't be the lowest way. What is added can squeeze the spectators into the rest of a small cell, which can cost more than on a wide face at this coverage. Only a metal atom that is added, bare or in a complex, may bond to spectators, and not if one of its ligands is their like. Any other bond to one counts as another species, and so as another step. Whether such a layer would form, or last at a process's temperature, isn't tested here. Each reactant and product is at its lowest found, in a cell of its own with the whole layer. But Co(Me-amd)2* was sought by landing the free molecule, so a lower form may lie behind a barrier. A path may pass through such a form, and the values still count from the given one.", "the_layer_alone_in_rev-vdW-DF2": {"copies_by_their_bonds": {"Cl to 1 Si": 12}, "it_rebuilds_the_face": "It moves atoms of the slab by up to about 0.9 Å."}, "search": "The learned potential PET-MAD began 18 scans and 40 guesses with the bonds half made, tried tops in 112 further arrangements of the spectators, and refined the lowest. A further search put DFT's top on the clean face among the spectators. DFT tried only the lowest few paths, and a lower one may exist. Moves between sites, of the spectators too, are taken to be faster than the step.", "known_errors": ["Against 15 barriers of small molecules on Ru, Rh, Ir and NiAl, derived from measurements (three are those of functionals that match molecular beams, one of them RPBE), the mean absolute error was 0.41 eV (46% of the mean size) in rev-vdW-DF2, 0.50 (55%) in r²SCAN+rVV10, 0.35 (39%) in optB88-vdW and 0.16 (18%) in RPBE. On average rev-vdW-DF2 put the 7 from the gas 0.56 eV (77%) too low, the 5 splittings on the surface 0.29 eV (31%) too low and the 3 recombinations 0.28 eV (22%) too high. In rev-vdW-DF2, 29 differences between them of over 0.2 eV (0.87 on average) were 58% off, and 86% had the right sign. So rev-vdW-DF2 missed our pass mark (0.2 eV and 25%, with differences under 50% off and 85% right in sign). RPBE met it. Trends between faces are barely tested. No measured case had a halogen, a precursor or a large ligand, or was on Mo or a silicide.", "In all 26 whole reactions that were checked against tabulated enthalpies (of metal halides, carbonyls and RuO₄), all four methods put the way from the gaseous precursor to the film too far uphill, by a mean 1.6 to 1.9 eV a molecule (47% to 57% of the mean size). Their spread doesn't show this error, and how it's shared among the steps is unknown.", "That check is of clean faces. Among spectators only two values were checked, water's binding among O on Ru and CO's barrier to burning among O on Rh (with 0.44 of a layer, against the measured 0.5), and the mean absolute error was 0.18 eV (20% of the mean size) in rev-vdW-DF2, 0.33 (37%) in r²SCAN+rVV10, 0.18 (21%) in optB88-vdW and 0.27 (30%) in RPBE. These are too few for a pass.", "A lower arrangement may exist. A fragment that is no step's reactant has seldom had such a start.", "Of 161 random states and tops on covered faces, a search twice as long from another seed found one lower by over 0.1 eV for 29 (18%), by 1.12 eV at most, and only a higher one for 25. It found one for 1 of the 2 that had none.", "In 14 random cases with no spin in the narrower cells, VASP's r²SCAN+rVV10 gave the saddles' heights over their two ends within 0.008 eV of this program's on average (1.0% of their mean size), and 0.04 eV at worst."], "outcome": "The top is a saddle that was converged on DFT's forces, with a negative curvature along its mode. DFT relaxations from its two sides gave the structures before and after it. Those could stop at 0.05 eV/Å, so either may be a shelf and no true minimum.", "top_above_the_reactants_eV": {"covered": {"rev-vdW-DF2": 2.52, "r²SCAN+rVV10": 2.78, "optB88-vdW": 2.48, "RPBE": 3.23, "range": "0.75 eV, 27% of their mean size (0.30 eV without RPBE)"}, "clean": {"rev-vdW-DF2": 0.68, "r²SCAN+rVV10": 0.56, "optB88-vdW": 0.81, "RPBE": 1.05}}, "top_above_the_free_molecule_eV": {"covered": {"rev-vdW-DF2": 0.76, "r²SCAN+rVV10": 0.71, "optB88-vdW": 0.43, "RPBE": 2.71, "range": "2.28 eV, 198% of their mean size (0.33 eV without RPBE)", "signs": "agree"}, "clean": {"rev-vdW-DF2": -3.42, "r²SCAN+rVV10": -3.65, "optB88-vdW": -3.28, "RPBE": -0.73}}, "rise_of_the_top_from_the_clean_face_eV": {"rev-vdW-DF2": 4.18, "r²SCAN+rVV10": 4.36, "optB88-vdW": 3.71, "RPBE": 3.45, "range": "0.91 eV, 23% of their mean size (0.65 eV without RPBE)", "signs": "agree"}, "rates": {"about": "By transition-state theory, at kT/h over the highest in free energy of the top and the two sides, with no tunnelling, diffusion or count of equivalent paths. Where two fragments meet, a constant is per site, and is to be multiplied by both coverages. The adsorbate's atoms vibrate harmonically on a rigid slab, with imaginary modes and those under 50 cm⁻¹ raised to that, which understates the entropy of what is loosely bound. They leave out the layer's own vibrations and the entropy of its arrangements. The products apart have no energy here, so no rise to them is counted.", "°C": [200, 300, 400], "forward": {"rev-vdW-DF2_zero_point_change_to_the_top_eV": -0.15, "rev-vdW-DF2_prefactor_over_the_top_at_300_°C_per_s": "2.0e+11", "log10_rate_constant_per_s": {"rev-vdW-DF2": [-14.0, -9.6, -6.5], "r²SCAN+rVV10": [-16.8, -11.9, -8.4], "optB88-vdW": [-13.6, -9.3, -6.2], "RPBE": [-21.5, -15.8, -11.8], "range": [7.9, 6.5, 5.6], "range_without_RPBE": [3.2, 2.6, 2.2]}}, "from_the_gas": {"about": "Of an ideal gas that is trapped at every collision, and then either leaves or takes this step, on 15 sites a nm². It assumes a free way to where the path begins, which may be a ready hole in the layer, so the real chance may be orders of magnitude lower.", "collisions_per_site_and_s_at_10_Pa": [5300.0, 4800.0, 4500.0], "log10_chance_per_collision_if_the_way_in_is_free": {"rev-vdW-DF2": [-16.2, -14.8, -13.7], "r²SCAN+rVV10": [-15.6, -14.3, -13.3], "optB88-vdW": [-12.6, -11.8, -11.2], "RPBE": [-36.9, -31.9, -28.3], "range": [24.3, 20.1, 17.1], "range_without_RPBE": [3.6, 3.0, 2.5]}}}, "in_rev-vdW-DF2": {"apart": {"Co(Me-amd)2*": "it lies clear of the slab"}, "along_the_path": {"before": {"eV_against_the_top_on_the_structures_mesh": -2.52, "parting_C8–H9_Å": 1.1, "bonded": "it lies clear of the slab"}, "top": {"eV_against_the_top_on_the_structures_mesh": 0.0, "parting_C8–H9_Å": 1.89, "bonded": "H to 1 Si"}, "after": {"eV_against_the_top_on_the_structures_mesh": -0.12, "parting_C8–H9_Å": 2.87, "bonded": "H to 1 Si"}}, "at_the_top": {"bonds_to_the_slab_Å": {"H9–Si(s)": [1.59]}, "own_bonds_Å": {"Co1–N6": 1.84, "C2–N6": 1.44, "Co1–C7": 2.35, "N6–C7": 1.37, "C7–C8": 1.4, "Co1–N12": 1.84, "C7–N12": 1.37, "N12–C13": 1.44, "Co1–N21": 1.89, "C17–N21": 1.45, "Co1–C22": 2.3, "N21–C22": 1.34, "C22–C23": 1.49, "Co1–N27": 1.89, "C22–N27": 1.34, "N27–C28": 1.45}, "bader_charge_e": 0.13, "bader_charges_e": {"Co1": 1.07, "C2": 0.37, "N6": -1.05, "C7": 0.85, "C8": -0.06, "N12": -1.05, "C13": 0.37, "C17": 0.36, "N21": -1.11, "C22": 0.98, "C23": 0.0, "N27": -1.1, "C28": 0.36}, "work_function_eV": {"the_layer_alone": 5.96, "with_it": 4.66}, "moment_of_the_cell_μB": 1.19, "wavenumbers_cm-1": "358i 30 42 49 61 77 84 95 102 106 113 119 129 138 151 163 168 222 227 235 243 248 296 318 326 353 403 409 519 532 549 569 570 585 611 642 743 791 856 870 893 911 1003 1049 1064 1065 1068 1072 1074 1117 1137 1143 1144 1201 1225 1343 1345 1353 1366 1392 1396 1404 1407 1409 1417 1423 1429 1430 1434 1439 1441 1445 1446 1468 1493 1541 2892 2908 2914 2917 2950 2956 2964 2969 2975 3003 3006 3023 3024 3025 3053 3080 3179", "to_the_nearest_spectators_Å": ["H9–Cl(l) 2.65", "H3–Cl(l) 2.68", "H11–Cl(l) 2.73"], "structure_Å": "Co1 0.00 0.00 5.21; C2 0.85 2.95 4.81; H3 0.52 3.36 3.85; H4 0.12 3.24 5.58; H5 1.82 3.41 5.07; N6 0.95 1.51 4.78; C7 2.06 0.80 4.40; C8 3.23 1.24 3.80; H9 3.03 1.32 1.93; H10 4.07 0.56 3.66; H11 3.44 2.31 3.74; N12 1.70 -0.49 4.71; C13 2.56 -1.64 4.67; H14 3.11 -1.75 5.62; H15 1.97 -2.54 4.51; H16 3.30 -1.57 3.85; C17 -0.94 -2.98 5.45; H18 -1.65 -3.49 6.12; H19 0.07 -3.33 5.69; H20 -1.17 -3.29 4.41; N21 -1.00 -1.54 5.63; C22 -2.13 -0.82 5.48; C23 -3.48 -1.39 5.19; H24 -4.27 -0.64 5.31; H25 -3.51 -1.76 4.15; H26 -3.68 -2.24 5.85; N27 -1.79 0.47 5.56; C28 -2.69 1.56 5.23; H29 -2.20 2.51 5.46; H30 -3.61 1.51 5.83; H31 -2.97 1.57 4.16; Si(s) 2.68 0.72 0.50; Cl(l) 1.71 -0.94 1.51; Cl(l) -0.87 1.94 2.06; Cl(l) 2.46 4.19 2.03"}}, "notes": ["Each method takes the free molecule at its own lowest spin, with 1 unpaired electron in rev-vdW-DF2, but 3 in r²SCAN+rVV10. On the surface they all began from rev-vdW-DF2's spin, so one that favours another may bind it too weakly, by up to several tenths of an eV.", "Co(Me-amd)2* is bound differently on the clean face (Co to 2 Co and 4 Si; N to 1 Si (×2)), so the two faces' values are of unlike states.", "The two faces' tops are bound in unlike ways, so their difference includes a change of path."], "doubts": ["Some of these results are doubtful; see the notes after them."], "notes_on_the_results": {"doubts": ["Co(Me-amd)2*, with the layer, moves an atom of the slab by about 0.96 Å, so it doesn't simply lie on the face as that was cut.", "Co(Me-amd)2* has no bond to the surface, but a Bader charge of +0.66 e in rev-vdW-DF2. The energy of such a transfer of charge depends on the cell's area, and these functionals tend to overstate it.", "The top, with the layer, moves an atom of the slab by about 0.94 Å, so it doesn't simply lie on the face as that was cut."]}, "run_times": ["a search for a fragment's layers with the learned potential PET-MAD (168 atoms): 7,749 s on 16 vCPUs (AMD EPYC).", "anneals by molecular dynamics, and relaxations with a learned potential, and not DFT (156 atoms): 83 s on one shared H100.", "relaxations with a learned potential, and not DFT (156 atoms): 1 s on one shared H100.", "rev-vdW-DF2 relaxation of a slab in our DFT code, 5 runs (156 atoms): 94 to 287 s each on 16 vCPUs (AMD EPYC, Intel Xeon).", "rev-vdW-DF2 single point on a slab in our DFT code, with a search for lower electronic states, 3 runs (156 atoms): 70 to 935 s each on 16 vCPUs (AMD EPYC, Intel Xeon).", "a search for a fragment's poses with the learned potential PET-MAD (175 atoms): 1,896 s on 16 vCPUs (AMD EPYC).", "a search for a step's saddles with the learned potential PET-MAD, 3 runs (175 to 187 atoms): 2,892 to 5,052 s each on 16 vCPUs (AMD EPYC).", "a search for a fragment's poses among spectators with the learned potential PET-MAD (187 atoms): 2,661 s on 16 vCPUs (Intel Xeon).", "rev-vdW-DF2 search for a saddle and its ends in our DFT code, with the learned potential PET-MAD choosing the steps (187 atoms): 4,243 s on 16 vCPUs (AMD EPYC).", "r²SCAN+rVV10 single point on a slab in our DFT code, with a search for lower electronic states (156 atoms): 263 s on 16 vCPUs (AMD EPYC).", "optB88-vdW single point on a slab in our DFT code, with a search for lower electronic states (156 atoms): 88 s on 16 vCPUs (AMD EPYC).", "RPBE single point on a slab in our DFT code, with a search for lower electronic states (156 atoms): 64 s on 16 vCPUs (AMD EPYC).", "rev-vdW-DF2 single point on a slab in our DFT code, with a search for lower electronic states (187 atoms): 644 s on 32 vCPUs (Intel Xeon).", "r²SCAN+rVV10 single point on a slab in our DFT code, with a search for lower electronic states (187 atoms): 1,433 s on 32 vCPUs (AMD EPYC).", "optB88-vdW single point on a slab in our DFT code, with a search for lower electronic states (187 atoms): 387 s on 32 vCPUs (AMD EPYC).", "RPBE single point on a slab in our DFT code, with a search for lower electronic states (187 atoms): 275 s on 32 vCPUs (AMD EPYC).", "rev-vdW-DF2 force constants of an adsorbate by finite differences in our DFT code, 6 runs (187 atoms): 1,432 to 3,602 s each on 16 vCPUs (AMD EPYC, Intel Xeon)."]}